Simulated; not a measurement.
{"formula": "C7H6BrNO", "space_group": "P2_12_12_1", "property": "electric field gradients and quadrupole couplings", "method": {"name": "r²SCAN+rVV10", "program": "dft", "known_error": "In our tests on 74 crystals, 83 quadrupole couplings of various elements lay typically 10% from the measured ones, and within 25% four times in five, though small ones can be far off."}, "notes": ["The gradients are for atoms at rest. Vzz is the tensor's principal value of largest size. A coupling is the size of eQVzz/h, for the isotope's tabulated quadrupole moment Q (Stone, IAEA, INDC(NDS)-0833, 2021). A site's number counts its element's sites in the structure's order.", "Our tests had no ²H, and no ¹⁴N in a molecule. Where water or a CH₃, NH₃ or NH₄ group turns, a measured coupling is an average, and can be far smaller.", "The remaining notes are on the crystal's structure and ground state.", "In a crystal of molecules, the gap in r²SCAN+rVV10 was typically 35 to 45% narrower than by G₀W₀ in our tests."], "values": {"sites": {"C1": {"Vzz_1e21_V_per_m2": 3.01, "asymmetry": 0.1}, "C2": {"Vzz_1e21_V_per_m2": 2.44, "asymmetry": 0.49}, "C3": {"Vzz_1e21_V_per_m2": 2.62, "asymmetry": 0.25}, "C4": {"Vzz_1e21_V_per_m2": 2.53, "asymmetry": 0.25}, "C5": {"Vzz_1e21_V_per_m2": 2.28, "asymmetry": 0.48}, "C6": {"Vzz_1e21_V_per_m2": 3.22, "asymmetry": 0.2}, "C7": {"Vzz_1e21_V_per_m2": -3.65, "asymmetry": 0.65}, "H1": {"Vzz_1e21_V_per_m2": 2.87, "asymmetry": 0.07, "isotope": "2H", "quadrupole_coupling_size_MHz": 0.198, "highest_NQR_line_MHz": 0.152}, "H2": {"Vzz_1e21_V_per_m2": 2.33, "asymmetry": 0.22, "isotope": "2H", "quadrupole_coupling_size_MHz": 0.161, "highest_NQR_line_MHz": 0.13}, "H3": {"Vzz_1e21_V_per_m2": 2.91, "asymmetry": 0.06, "isotope": "2H", "quadrupole_coupling_size_MHz": 0.201, "highest_NQR_line_MHz": 0.154}, "H4": {"Vzz_1e21_V_per_m2": 2.89, "asymmetry": 0.05, "isotope": "2H", "quadrupole_coupling_size_MHz": 0.2, "highest_NQR_line_MHz": 0.152}, "H5": {"Vzz_1e21_V_per_m2": 2.85, "asymmetry": 0.07, "isotope": "2H", "quadrupole_coupling_size_MHz": 0.197, "highest_NQR_line_MHz": 0.151}, "H6": {"Vzz_1e21_V_per_m2": 2.77, "asymmetry": 0.11, "isotope": "2H", "quadrupole_coupling_size_MHz": 0.191, "highest_NQR_line_MHz": 0.149}, "O": {"Vzz_1e21_V_per_m2": 20.3, "asymmetry": 0.5, "isotope": "17O", "quadrupole_coupling_size_MHz": 12.5, "highest_NQR_line_MHz": 3.6}, "N": {"Vzz_1e21_V_per_m2": -9.96, "asymmetry": 0.75, "isotope": "14N", "quadrupole_coupling_size_MHz": 4.92, "highest_NQR_line_MHz": 4.62}, "Br": {"Vzz_1e21_V_per_m2": 71.7, "asymmetry": 0.08, "Vzz_axis": "towards a neighbouring C", "isotope": "79Br", "quadrupole_coupling_size_MHz": 535, "highest_NQR_line_MHz": 268}}}, "structure": {"cell": {"a": 4.593, "b": 6.57, "c": 22.486}, "sites": [["C", "4a", 0.0061, 0.2404, 0.345], ["C", "4a", 0.0283, 0.4954, 0.4228], ["C", "4a", 0.0542, 0.9934, 0.8952], ["C", "4a", 0.0955, 0.0649, 0.3164], ["C", "4a", 0.1369, 0.3053, 0.3982], ["C", "4a", 0.1429, 0.8157, 0.9232], ["C", "4a", 0.1834, 0.0492, 0.842], ["H", "4a", -0.0055, 0.0179, 0.2751], ["H", "4a", 0.0263, 0.3224, 0.0081], ["H", "4a", 0.1183, 0.5842, 0.5856], ["H", "4a", 0.0396, 0.7714, 0.9643], ["H", "4a", 0.1689, 0.8299, 0.1742], ["H", "4a", 0.1766, 0.0506, 0.0952], ["O", "4a", 0.1033, 0.4455, 0.9865], ["N", "4a", 0.1367, 0.616, 0.4619], ["Br", "4a", 0.0488, 0.285, 0.8014]], "relaxed_in": "r²SCAN+rVV10", "starting_structure": "a measured one from the Crystallography Open Database"}, "ground_state": {"method": "r²SCAN+rVV10", "program": "dft", "energy_above_hull_meV_per_atom": 398, "magnetic_order": "none"}, "notes_on_the_results": {"notes": ["Among the atoms of Br, Vzz lies along 4 different directions.", "By Löwdin's projections, Br's p orbital along the axis of Vzz holds 1.22 electrons, and the two across it 1.94 each on average. These counts move charge from anions to cations, so they compare only between sites with like neighbours, and to about 0.03 electron. In our tests such counts followed large changes of a gradient, but not always those of about 10%.", "The remaining notes are on the crystal's structure and ground state.", "Its volume ends 5% smaller than in the measured structure from which it began. The calculation leaves out thermal and zero-point expansion."]}, "run_times": {"this_property": ["r²SCAN+rVV10 single point with electric field gradients (64 atoms, 60 k-points): 15 s on 16 vCPUs (AMD EPYC).", "r²SCAN+rVV10 single point (64 atoms, 60 k-points): 33 s on 16 vCPUs (AMD EPYC).", "Together these used 13 vCPU-minutes."]}}